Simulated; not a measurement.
{"material": "TiN(001) on PtCoO₂(11−20) (delafossite structure)", "family": "metal films on ceramics with which they would react", "design": {"metal": "TiN(001)", "substrate": "PtCoO2(11-20)"}, "interface": "TiN(001) on PtCoO₂(11−20) (delafossite structure)", "metal_structure": "rock salt", "model": "A clean film on a clean face, at 0 K. It is strained to a common cell with at least six of its atoms to a layer, and never to a smaller one or a multiple of that, even where the two lattices match, so it usually meets the face at many different sites. The work of adhesion is the work to part them, or twice the metal's surface energy if that is less. The contact angle follows from it by the Young–Dupré equation.", "method": "r²SCAN+rVV10 with PAW at 450 eV, in the DFT code. The learned potential PET-MAD searched for the face's reconstruction and the film's placing, and DFT relaxed the lowest that it found, with the ceramic's lower half held and the film's outer layers rigid. There is no dipole correction. Each material's crystal and surface energy, and an insulator's band edges, were calculated once beforehand, and aren't among this design's timed runs.", "check_against_measurements": {"summary": "This method failed its check. On 45 pairs that would react, changes in the work of adhesion were 1.3 J/m² from those of liquid drops, mostly read at second hand, where 0.45 was allowed and predicting none gives 0.94. Under half of the large changes had the right sign. The drops' works were divided by 0.78, for temperature. A real drop lies on the products of its reaction, while this film lies on the unreacted crystal. The angle was not scored, and the height and any barrier are unchecked.", "properties": {}}, "warnings": ["The film is perfectly ordered, and none of its elements is let gather at a face. Its contact angle is only formal."], "caution": "Some of these results are doubtful; see the notes after them.", "work_of_adhesion_J_per_m2": 2.47, "work_to_part_J_per_m2": 2.47, "work_to_part_before_sides_relax_J_per_m2": 3.76, "work_to_part_by_PET_MAD_J_per_m2": 1.61, "given_back_as_sides_relax_J_per_m2": {"film": 0.83, "ceramic": 0.46}, "contact_angle_degrees": 67, "metal_surface_energy_J_per_m2": 1.78, "ceramic_surface_energy_mean_of_both_faces_J_per_m2": 2.42, "first_layer_above_highest_ceramic_atom_angstrom": 1.92, "first_layer_to_nearest_ceramic_atom": {"N–Co": {"least_angstrom": 2.05, "mean_angstrom": 2.97, "film_atoms": 6, "film_atoms_near_the_least": 2, "near_means_within_angstrom": 0.35}, "N–Pt": {"least_angstrom": 2.16, "mean_angstrom": 3.15, "film_atoms": 6, "film_atoms_near_the_least": 1, "near_means_within_angstrom": 0.35}, "N–O": {"least_angstrom": 2.49, "mean_angstrom": 2.74, "film_atoms": 6, "film_atoms_near_the_least": 3, "near_means_within_angstrom": 0.35}, "Ti–Co": {"least_angstrom": 2.33, "mean_angstrom": 2.87, "film_atoms": 6, "film_atoms_near_the_least": 3, "near_means_within_angstrom": 0.35}, "Ti–Pt": {"least_angstrom": 2.38, "mean_angstrom": 3.03, "film_atoms": 6, "film_atoms_near_the_least": 1, "near_means_within_angstrom": 0.35}, "Ti–O": {"least_angstrom": 2.06, "mean_angstrom": 2.57, "film_atoms": 6, "film_atoms_near_the_least": 3, "near_means_within_angstrom": 0.35}}, "in_the_top_angstrom_of_a_cell_of_the_bare_face": "2 O, 1 Co and 1 Pt", "area_angstrom2": 57.7, "film_principal_strains": [0.0675, 0.0086], "angle_as_laid_between_film_shortest_in_plane_bond_and_face_shortest_repeat_degrees": 27.5, "k_mesh": [4, 3, 1], "crystals": ["PtCoO₂ is indexed in R-3m, with a = 2.811 Å, c = 17.763 Å, as DFT relaxed it. It started from the Materials Project's entry mp-19210, which PET-MAD relaxed first."], "structure_relaxed_by_PET_MAD": {"cell_angstrom": [[-1.623, 5.921, 0.0], [-9.739, 0.0, 0.0], [0.0, 0.0, 26.418]], "elements": ["Co", "Co", "Pt", "Pt", "O", "O", "O", "O", "Co", "Co", "Pt", "Pt", "O", "O", "O", "O", "Co", "Co", "Pt", "Pt", "O", "O", "O", "O", "Co", "Co", "Pt", "Pt", "O", "O", "O", "O", "Co", "Co", "Pt", "Pt", "O", "O", "O", "O", "Co", "Co", "Pt", "Pt", "O", "O", "O", "O", "Ti", "Ti", "Ti", "Ti", "Ti", "Ti", "N", "N", "N", "N", "N", "N", "Ti", "Ti", "Ti", "Ti", "Ti", "Ti", "N", "N", "N", "N", "N", "N", "Ti", "Ti", "Ti", "Ti", "Ti", "Ti", "N", "N", "N", "N", "N", "N", "Ti", "Ti", "Ti", "Ti", "Ti", "Ti", "N", "N", "N", "N", "N", "N"], "positions_angstrom": [[-5.679, 2.964, 5.564], [-10.548, 2.964, 5.564], [-2.432, 0.004, 5.669], [-7.302, 0.004, 5.669], [-4.117, 3.955, 5.501], [-8.987, 3.955, 5.501], [-2.372, 1.975, 5.5], [-7.242, 1.975, 5.5], [-3.245, 2.963, 6.836], [-8.115, 2.963, 6.836], [-4.868, 0.002, 6.892], [-9.737, 0.002, 6.892], [-1.637, 3.935, 6.9], [-6.506, 3.935, 6.9], [-4.853, 1.99, 6.898], [-9.723, 1.99, 6.898], [-5.681, 2.96, 8.314], [-0.812, 2.96, 8.314], [-2.435, 0.0, 8.314], [-7.304, 0.0, 8.314], [-4.058, 3.927, 8.314], [-8.927, 3.927, 8.314], [-2.435, 1.994, 8.314], [-7.304, 1.994, 8.314], [-3.229, 2.944, 9.735], [-8.135, 2.977, 9.738], [-4.87, -0.002, 9.627], [0.001, -0.0, 9.821], [-1.602, 3.904, 9.792], [-6.499, 3.926, 9.682], [-4.863, 1.994, 9.681], [-9.759, 2.018, 9.792], [-5.683, 2.96, 11.073], [-10.553, 2.963, 11.267], [-2.436, -0.021, 11.086], [-7.308, 0.02, 11.092], [-4.055, 3.889, 11.133], [-8.931, 3.969, 11.166], [-2.433, 1.953, 11.158], [-7.311, 2.031, 11.138], [-3.467, 2.838, 12.679], [-7.895, 3.067, 12.679], [-4.865, 0.012, 12.315], [-9.759, 0.003, 12.509], [-1.867, 3.904, 12.634], [-6.301, 3.97, 12.489], [-5.064, 1.958, 12.492], [-9.512, 2.016, 12.656], [-2.089, 0.799, 14.656], [-2.575, 3.934, 14.595], [-5.645, 2.991, 14.207], [-8.794, 1.97, 14.595], [-5.105, -0.163, 14.685], [-9.51, 4.945, 14.748], [-4.622, 4.96, 14.662], [-3.641, 2.078, 14.544], [-6.863, 0.887, 14.681], [-0.065, 0.002, 14.67], [-7.726, 3.906, 14.561], [-0.797, 3.045, 14.833], [-0.07, 0.01, 16.776], [-0.868, 2.92, 16.773], [-3.84, 2.018, 16.702], [-6.785, 1.042, 16.718], [-4.688, 4.854, 16.717], [-7.605, 3.865, 16.741], [-1.966, 0.958, 16.668], [-2.75, 3.936, 16.705], [-5.72, 2.938, 16.621], [-8.705, 1.954, 16.703], [-4.928, -0.02, 16.71], [-9.517, 4.929, 16.72], [-1.943, 0.972, 18.805], [-2.755, 3.933, 18.805], [-5.73, 2.946, 18.805], [-8.706, 1.959, 18.805], [-4.919, -0.015, 18.805], [-9.518, 4.92, 18.805], [-4.648, 4.92, 18.805], [-3.837, 1.959, 18.805], [-6.813, 0.972, 18.805], [-0.05, -0.015, 18.805], [-7.624, 3.933, 18.805], [-0.861, 2.946, 18.805], [-0.05, -0.015, 20.918], [-0.861, 2.946, 20.918], [-3.837, 1.959, 20.918], [-6.813, 0.972, 20.918], [-4.648, 4.92, 20.918], [-7.624, 3.933, 20.918], [-1.943, 0.972, 20.918], [-2.755, 3.933, 20.918], [-5.73, 2.946, 20.918], [-8.706, 1.959, 20.918], [-4.919, -0.015, 20.918], [-9.518, 4.92, 20.918]]}, "structure_relaxed_by_DFT": {"cell_angstrom": [[-1.623, 5.921, 0.0], [-9.739, 0.0, 0.0], [0.0, 0.0, 26.418]], "elements": ["Co", "Co", "Pt", "Pt", "O", "O", "O", "O", "Co", "Co", "Pt", "Pt", "O", "O", "O", "O", "Co", "Co", "Pt", "Pt", "O", "O", "O", "O", "Co", "Co", "Pt", "Pt", "O", "O", "O", "O", "Co", "Co", "Pt", "Pt", "O", "O", "O", "O", "Co", "Co", "Pt", "Pt", "O", "O", "O", "O", "Ti", "Ti", "Ti", "Ti", "Ti", "Ti", "N", "N", "N", "N", "N", "N", "Ti", "Ti", "Ti", "Ti", "Ti", "Ti", "N", "N", "N", "N", "N", "N", "Ti", "Ti", "Ti", "Ti", "Ti", "Ti", "N", "N", "N", "N", "N", "N", "Ti", "Ti", "Ti", "Ti", "Ti", "Ti", "N", "N", "N", "N", "N", "N"], "positions_angstrom": [[-5.679, 2.964, 5.564], [-10.548, 2.964, 5.564], [-2.432, 0.004, 5.669], [-7.302, 0.004, 5.669], [-4.117, 3.955, 5.501], [-8.987, 3.955, 5.501], [-2.372, 1.975, 5.5], [-7.242, 1.975, 5.5], [-3.245, 2.963, 6.836], [-8.115, 2.963, 6.836], [-4.868, 0.002, 6.892], [-9.737, 0.002, 6.892], [-1.637, 3.935, 6.9], [-6.506, 3.935, 6.9], [-4.853, 1.99, 6.898], [-9.723, 1.99, 6.898], [-5.681, 2.96, 8.314], [-0.812, 2.96, 8.314], [-2.435, 0.0, 8.314], [-7.304, 0.0, 8.314], [-4.058, 3.927, 8.314], [-8.927, 3.927, 8.314], [-2.435, 1.994, 8.314], [-7.304, 1.994, 8.314], [-3.232, 2.946, 9.731], [-8.13, 2.978, 9.732], [-4.87, 0.0, 9.63], [0.006, 0.001, 9.767], [-1.611, 3.911, 9.768], [-6.498, 3.937, 9.678], [-4.865, 1.986, 9.682], [-9.747, 2.011, 9.77], [-5.682, 2.97, 11.072], [-10.549, 2.963, 11.228], [-2.426, -0.012, 11.081], [-7.306, 0.02, 11.088], [-4.05, 3.897, 11.135], [-8.932, 3.967, 11.132], [-2.424, 1.958, 11.127], [-7.311, 2.033, 11.142], [-3.457, 2.864, 12.662], [-7.907, 3.069, 12.663], [-4.859, 0.03, 12.295], [-9.74, 0.004, 12.451], [-1.846, 3.913, 12.593], [-6.319, 3.977, 12.472], [-5.048, 1.98, 12.484], [-9.518, 2.018, 12.61], [-2.062, 0.836, 14.62], [-2.597, 3.961, 14.523], [-5.622, 3.008, 14.182], [-8.783, 1.941, 14.53], [-5.096, -0.176, 14.65], [-9.52, 4.937, 14.679], [-4.623, 4.974, 14.644], [-3.662, 2.075, 14.546], [-6.87, 0.855, 14.673], [-0.062, -0.005, 14.614], [-7.717, 3.903, 14.539], [-0.813, 3.014, 14.786], [-0.068, -0.007, 16.71], [-0.865, 2.936, 16.705], [-3.828, 2.032, 16.63], [-6.771, 1.064, 16.667], [-4.687, 4.842, 16.667], [-7.629, 3.841, 16.682], [-1.966, 0.953, 16.611], [-2.747, 3.944, 16.638], [-5.724, 2.938, 16.551], [-8.715, 1.939, 16.635], [-4.93, -0.02, 16.658], [-9.519, 4.918, 16.648], [-1.944, 0.971, 18.742], [-2.756, 3.932, 18.742], [-5.732, 2.945, 18.742], [-8.708, 1.958, 18.742], [-4.92, -0.016, 18.742], [-9.519, 4.918, 18.742], [-4.65, 4.918, 18.742], [-3.838, 1.958, 18.742], [-6.814, 0.971, 18.742], [-0.051, -0.016, 18.742], [-7.625, 3.932, 18.742], [-0.862, 2.945, 18.742], [-0.051, -0.016, 20.855], [-0.862, 2.945, 20.855], [-3.838, 1.958, 20.855], [-6.814, 0.971, 20.855], [-4.65, 4.918, 20.855], [-7.625, 3.932, 20.855], [-1.944, 0.971, 20.855], [-2.756, 3.932, 20.855], [-5.732, 2.945, 20.855], [-8.708, 1.958, 20.855], [-4.92, -0.016, 20.855], [-9.519, 4.918, 20.855]]}, "notes_on_the_results": {"known_limit": "The work to part is the strained film's, while the metal's surface energy is the unstrained one. The contact angle, the cap on the work of adhesion and any interface energy therefore mix the two, and may be biased where the strain changes the film's area by over 5%, as it does in this cell. The size of that bias wasn't calculated. There is no Hubbard U, and no spin unless the metal is a magnet, so the oxide's metal ions at the cut face may be poorly described. ", "warnings": ["By PET-MAD's energies of known phases, these two would react, by 0.26 eV an atom. This is their contact before any new phase has grown."]}, "run_times": ["search of a film's placings with PET-MAD (96 atoms): 80 s on 16 vCPUs (AMD EPYC).", "r²SCAN+rVV10 relaxation of a slab, 5 runs (48 to 96 atoms): 52 to 502 s each on 16 vCPUs (Intel Xeon)."]}